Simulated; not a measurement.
{"formula": "Ag2CdSiO4", "space_group": "I-4", "property": "Seebeck coefficient against doping and temperature", "of": {"carriers": "electrons"}, "method": {"name": "Boltzmann equation at a constant relaxation time, on r²SCAN's bands with spin–orbit coupling", "program": "The DFT code and BoltzTraP2 26.3.1", "known_error": "In our tests on 18 doped crystals with gaps under 1 eV in r²SCAN, it missed 76 measured coefficients by 24 μV/K in the median, and nine in ten by under 100."}, "notes": ["BoltzTraP2 interpolated the bands from 126 k-points that symmetry leaves distinct, and misses further points near the edges by about 1 meV.", "The undoped values hang on the gap, and the coefficient above all on the assumption that electrons and holes have the same relaxation time.", "Each mass is that of one parabolic band with as many electrons and the same conductivity or Seebeck coefficient. Those are of the electrons alone, and count the undoped crystal's own among them.", "The values without an axis are for grains of all orientations side by side.", "While one sign of carrier conducts, the coefficient depends on how the relaxation time changes with energy, and not on its length. The second set of values has scattering in proportion to the density of states, which in doped crystals missed measurements by more, nearly always falling short, and sometimes had the wrong sign.", "The highest power factor is sought among the dopings of 10¹⁷ to 10²¹ per cm³ that give the coefficient the carriers' own sign, and leave the Fermi level within 0.5 eV of the gap.", "Doping only moves the Fermi level in the static crystal's bands, which is crude at 10²¹ per cm³. Phonon drag and polarons are left out, and whether the crystal can be so doped or so heated isn't calculated.", "The remaining notes are on the crystal's structure and ground state.", "r²SCAN puts Cu's and Ag's filled d levels too high, so such a compound's gap is typically 0.8 to 1.5 eV too narrow, and can close."], "caution": "Some of these results are doubtful; see the notes after them.", "structure": {"cell": {"a": 5.837, "c": 6.243}, "sites": [["Ag", "2a", 0, 0, 0], ["Ag", "2c", 0, 0.5, 0.25], ["Cd", "2b", 0, 0, 0.5], ["Si", "2d", 0, 0.5, 0.75], ["O", "8g", 0.1512, 0.3277, 0.5978]], "relaxed_in": "r²SCAN", "starting_structure": "a calculated one from the Alexandria database"}, "values": {"net_doping_per_cm3": [1e+18, 1e+19, 1e+20, 1e+21], "seebeck_coefficient_microvolt_per_K": {"300 K": [-350, -172, -50, null], "600 K": [-185, -222, -95, null], "900 K": [-149, -170, -130, null]}, "seebeck_coefficient_with_scattering_by_density_of_states_microvolt_per_K": {"300 K": [-305, -130, -28, null], "600 K": [-252, -194, -59, null], "900 K": [-196, -182, -87, null]}, "seebeck_coefficient_by_axis_microvolt_per_K": {"a": {"300 K": [-349, -172, -50, null], "600 K": [-159, -217, -95, null], "900 K": [-128, -156, -130, null]}, "c": {"300 K": [-352, -171, -49, null], "600 K": [-246, -233, -94, null], "900 K": [-196, -201, -130, null]}}, "conductivity_over_relaxation_time_1e18_per_ohm_m_s": {"300 K": [0.081, 0.78, 7.2, null], "600 K": [0.41, 0.87, 7.0, null], "900 K": [1.5, 1.8, 6.9, null]}, "conductivity_over_relaxation_time_by_axis_1e18_per_ohm_m_s": {"a": {"300 K": [0.082, 0.79, 7.3, null], "600 K": [0.43, 0.89, 7.1, null], "900 K": [1.6, 1.9, 7.0, null]}, "c": {"300 K": [0.08, 0.77, 7.0, null], "600 K": [0.37, 0.84, 6.8, null], "900 K": [1.4, 1.7, 6.7, null]}}, "undoped_seebeck_coefficient_microvolt_per_K": {"300 K": -264, "600 K": -166, "900 K": -145}, "undoped_seebeck_coefficient_with_scattering_by_density_of_states_microvolt_per_K": {"300 K": -438, "600 K": -258, "900 K": -197}, "undoped_seebeck_coefficient_by_axis_microvolt_per_K": {"a": {"300 K": -215, "600 K": -136, "900 K": -124}, "c": {"300 K": -382, "600 K": -238, "900 K": -195}}, "undoped_conductivity_over_relaxation_time_1e18_per_ohm_m_s": {"300 K": 0.014, "600 K": 0.38, "900 K": 1.5}, "undoped_conductivity_over_relaxation_time_by_axis_1e18_per_ohm_m_s": {"a": {"300 K": 0.015, "600 K": 0.41, "900 K": 1.6}, "c": {"300 K": 0.012, "600 K": 0.34, "900 K": 1.3}}, "undoped_carriers_of_each_sign_per_cm3": {"300 K": 1.4e+17, "600 K": 4.1e+18, "900 K": 1.7e+19}, "fermi_level_above_the_conduction_band_bottom_eV": {"300 K": [-0.04, 0.03, 0.21, null], "600 K": [-0.06, 0.0, 0.2, null], "900 K": [-0.02, 0.0, 0.18, null]}, "conductivity_mass_in_electron_masses": {"300 K": [0.36, 0.36, 0.39, null], "600 K": [0.37, 0.37, 0.4, null], "900 K": [0.39, 0.39, 0.41, null]}, "seebeck_mass_in_electron_masses": {"300 K": [0.34, 0.35, 0.36, null], "600 K": [0.35, 0.35, 0.36, null], "900 K": [0.36, 0.36, 0.37, null]}, "highest_power_factor_over_relaxation_time_1e10_W_per_m_K2_s": {"300 K": 2.4, "600 K": 6.6, "900 K": 12}, "doping_at_that_power_factor_per_cm3": {"300 K": 2e+19, "600 K": 5e+19, "900 K": 1e+20}, "seebeck_coefficient_at_that_power_factor_microvolt_per_K": {"300 K": -132, "600 K": -129, "900 K": -121}, "gap_of_these_bands_eV": 0.24}, "ground_state": {"method": "r²SCAN", "program": "dft", "energy_above_hull_meV_per_atom": 73, "magnetic_order": "none"}, "notes_on_the_results": {"notes": ["The undoped crystal's own electrons and holes change the coefficient by 10 μV/K or more up to 10¹⁹ per cm³ at 600 K and up to 10¹⁹ at 900 K, and the second set's often at heavier doping and lower temperature too. Those values hang on the gap, and on giving electrons and holes the same relaxation time. r²SCAN usually makes a gap too narrow. HSE06 gives these bands a gap of 1.24 eV.", "The bands have a gap of 0.24 eV, against a gap of 0.25 eV without spin–orbit coupling.", "Within 0.3 eV of their bottom, the conduction bands have minima at Γ (one valley).", "A null Seebeck coefficient at one doping is where the Fermi level would lie over 0.5 eV beyond the gap, which wasn't calculated."]}, "run_times": {"this_property": ["r²SCAN+SOC single point with band energies, 3 runs (8 atoms, 192 k-points): from 11 s (bands at 21 k-points) to 15 s (bands at 93 k-points) on 16 vCPUs (AMD EPYC), summing to 41 s.", "BoltzTraP2, band interpolation and Boltzmann transport (8 atoms, 8 bands, 126 irreducible k-points): 6 s on 4 vCPUs (AMD EPYC).", "BoltzTraP2, band interpolation and search for valleys (8 atoms, 8 bands, 126 irreducible k-points): 3 s on 4 vCPUs (AMD EPYC).", "Together these used 12 vCPU-minutes."]}}